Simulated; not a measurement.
{"formula": "TaNb2Ir3", "space_group": "P4/mmm", "property": "Bader charges", "method": {"name": "r²SCAN, with Bader's analysis of the density", "program": "our DFT code", "known_error": "In our tests on over 100 crystals, our DFT code's and VASP's mean charges of an element differed by 0.01 e in the median, and by about 0.3 e at most, in perchlorates, where our DFT code's match a calculation with all the electrons."}, "notes": ["A Bader charge is not an oxidation state: in a salt it's usually smaller, and in an alloy it also counts how the atoms share the space.", "Our own script averages the atoms' charges, and gives any maximum of the density on a bond between two like atoms of a non-metal or metalloid to those atoms.", "Electrons between the atoms, as in an electride, count as an atom's unless the density has a maximum there.", "The values leave out spin–orbit coupling."], "structure": {"cell": {"a": 2.865, "c": 11.581}, "sites": [["Ta", "1a", 0, 0, 0], ["Nb", "2g", 0, 0, 0.3334], ["Ir", "1d", 0.5, 0.5, 0.5], ["Ir", "2h", 0.5, 0.5, 0.164]], "relaxed_in": "r²SCAN", "starting_structure": "a calculated one from the Alexandria database"}, "values": {"mean_charges_e": {"Ta": 1.33, "Nb": 1.22, "Ir": -1.25}, "mean_basin_volumes_Å3": {"Ta": 12.6, "Nb": 12.8, "Ir": 19.0}}, "ground_state": {"method": "r²SCAN", "program": "our DFT code", "energy_above_hull_meV_per_atom": 14, "magnetic_order": "none"}, "run_times": {"this_property": ["Our DFT code, r²SCAN single point with Bader charges (6 atoms, 864 k-points): 17 s on 4 vCPUs (AMD EPYC)."]}}